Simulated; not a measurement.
{"title": "A matched pair for the selective deposition of HfO₂: HfI₄, with no inhibitor, on Pt(111) and on SiO₂", "precursor": "HfI₄ [hafnium tetraiodide]", "series": ["Selective deposition: HfI₄ [hafnium tetraiodide], with no inhibitor, on two surfaces. The first is each member in turn, and the second is amorphous SiO₂ with 4.1 OH per nm²", "Selective deposition: each precursor, with no inhibitor, on two surfaces. The first is bare Pt(111), and the second is amorphous SiO₂ with 4.1 OH per nm²"], "method": "Plane-wave PAW DFT, on periodic slabs. Learned potentials quenched any glass and proposed the poses and paths, and r²SCAN+rVV10 refined the lowest, so it gives the structures, bond lengths and charges. The other functionals' energies are single points on those structures, with hybrids only where the slab has a gap. A lower pose or path may exist, and only a few sorts of first reaction were searched.", "known_errors": "Such calculations failed our test of whether they predict a measured selectivity. A kinetic rule, which we fixed beforehand, turned their energies into a call of growth on one surface, on the other, or with no selectivity. It was right for 22 of 50 published cases (44%), where always saying “no selectivity” is right for 25. Of the 25 selective cases it got 6 and had 3 backwards, and it called 9 of the other 25 selective. Where all the functionals agreed it was right for 19 of 38. On 24 further cases it got 11, as does that same guess. This tests the slabs, the energies and that rule together, and says nothing of any one energy's accuracy. The simpler comparisons of rates that are given here weren't tested themselves, and neither they nor the methods' agreement should be read as a forecast of whether or where a film grows. Each surface is one small, ideal patch, which is taken to stay as it is. A rate is that of the most reactive site that was found, however scarce, so a face with few such sites can seem as reactive as one with many. Steps, grain boundaries, dirt, later reactions, the precursor's decomposition in the gas and the growth of nuclei are left out, so a ratio of first steps' rates isn't a film's selectivity. This method's transition states missed our check against measurements: r²SCAN+rVV10 put 18 of 19, mostly of small molecules on silicon and metals, lower against the gas than experiments do, and was off by 0.38 eV on average (76% of their mean size, or 3.7 decades in a rate at 250 °C), and rev-vdW-DF2 by 0.30 eV (59%). A second check judged r²SCAN+rVV10's mean errors by pass marks that we fixed beforehand. Its measurements are mostly of small molecules, and its desorptions mostly of weakly bound ones, near 200 K. The 55 free-energy barriers to desorption from metals were 22% off, mostly too high, which passes, but is no better than guessing one value for all (rev-vdW-DF2 was 30% off, mostly too low, and misses). Without Au and Ag r²SCAN+rVV10's error is 32%, which would miss. The 31 on bare oxides and graphite were 18% off, which passes (rev-vdW-DF2 was 29% off, and misses). The 20 prefactors of desorption were 1.5 decades off, mostly too high, which only just passes, but is no better than guessing one value for all. The 16 free-energy barriers to a first reaction on metals were 26% off, mostly too low, which misses (rev-vdW-DF2 was 26% off, mostly too low, and misses). The 14 free-energy barriers to a layer's decomposition on metals were 51% off, mostly too high, which misses, and is no better than guessing one value for all (rev-vdW-DF2 was 50% off, and misses). The worst was four times too high, in a perfect layer that left its fragments no free site, and 3 more layers gave no value. The 10 chances that a precursor reacts at a collision were 4.2 decades off, too high in 8, which misses, and is no better than guessing one value for all (rev-vdW-DF2 was 4.0 decades off, too high in 8, and misses). About half of those references are our estimates from the dose that saturates a face, whereas the calculation is for its best site. The 12 chances that H₂ or CH₄ reacts at a collision with a metal were 1.6 decades off, too high in 12, which passes (rev-vdW-DF2 was 1.0 decades off, too high in 10, and passes). The 43 full layers' densities were 27% off, which misses. On metals the outcome was right for 42 of 43 molecules that react on heating, and 18 of 27 that leave whole, which misses. Another 5 of its slowest cases hadn't ended. No rate was checked for a precursor of Mo, Ru or Hf, on a native oxide, or for any precursor on a layer. The SiO₂ slab isn't in its lowest form. The values here count from the slab as it was prepared, unless they say otherwise.", "definitions": "Energies are electronic ones, in eV, with no zero-point term. A binding energy, a top and a reaction energy count from the surface and the molecule apart, and are negative where they lie lower. A reaction's top is its highest saddle, or what stands in for one, and its products may lie higher still. Its barrier is that top above the whole molecule's bound state, as it's given. No barrier was searched between that state and the gas or a path's start, so the desorption barrier is taken as the binding's size. A reaction's values are those of the site where its path was followed, and its product may lie lower at another. A table of the fastest reaction's rates takes each method's own fastest at each temperature. A star marks what is bound to the surface, and ·H a molecule or ligand that has taken up a hydrogen.", "rates": {"about": "Rates are by transition-state theory, from each named method's energies on r²SCAN+rVV10's structures, with a value for each temperature. The spread is the range of the methods' logarithms. rev-vdW-DF2 and optB88-vdW are close kin, so their agreement shows little. Gases are ideal, with their translation, rigid rotation, symmetry number and spin. Calculated vibrations are r²SCAN+rVV10's harmonic ones, of the whole molecule and of the surface's light atoms that it engages. A small imaginary one counts as real, and any under 50 cm⁻¹ is raised to that. Every site is taken to cover 0.2 nm², to match the calculated one, to ignore its neighbours and to trap each molecule that strikes it while it's empty. Desorption follows from that by detailed balance. “At once” marks a constant over kT/h, about 10¹³ s⁻¹, where this theory fails and no spread is given. A reaction's rate is how fast an unreacted site is converted for good, if that were its only reaction. A product can fall back until its by-product leaves, or until a further step uses it up, which is assumed to take a second. Only the time that a site spends unreacted is counted, so a rate can exceed that step's. The rate includes the wait for a molecule, so it can't exceed the collisions, and methods that all reach that limit may still differ on the barrier. Tunnelling, other conformers and a weakly bound molecule's free gliding are left out, so the spread isn't the whole error. These are single steps on an ideal face, and not rates of growth.", "celsius": [150, 250, 350], "pressures_Pa": {"precursor": 10}}, "surfaces": {"Pt(111)": {"is": "bare Pt(111)", "work_function_eV": {"r²SCAN+rVV10": 5.82}}, "SiO₂": {"is": "amorphous SiO₂ with 4.1 OH per nm²", "note": "This is one patch of 1.5 nm² of one glass, whose sites differ from each other and from other patches'. It has strained small rings, and hollows about 5 Å deep.", "its_form_here": "These are the values of another form of the surface, 0.02 eV below the prepared one in r²SCAN+rVV10, to which it relaxed once a molecule was taken off.", "slab's_band_edges_from_the_vacuum_eV": {"r²SCAN+rVV10": {"highest_filled": -7.92, "lowest_empty": -1.74}, "HSE06-D3(BJ)": {"highest_filled": -8.86, "lowest_empty": -1.55}}}}, "precursor_on_the_clean_surfaces": {"Pt(111)": {"cell": "1.07 nm², 64 atoms before the gas, 3×3 k-points and 570 eV", "doubts": ["Some of these results are doubtful; see the notes after them."], "whole_molecule": {"held_by": "3 bonds between its Hf and the face's Pt and 7 bonds between its I and the face's Pt", "shortest_distances_Å": {"its Hf to the face's Pt": 2.58, "its I to the face's Pt": 2.67}, "its_most_stretched_bond": "Hf–I, by 16%", "bader_charge_of_the_bound_molecule_e": 1.0, "binding_energy_eV": {"r²SCAN+rVV10": -4.39, "rev-vdW-DF2": -3.73, "optB88-vdW": -3.62, "spread": "0.77 eV (18%)"}, "vibrations": "calculated", "desorption": {"log10_prefactor_per_second_at_250_C": 17.8, "log10_rate_constant_per_second": {"r²SCAN+rVV10": [-33.3, -23.5, -16.9], "rev-vdW-DF2": [-25.4, -17.1, -11.5], "optB88-vdW": [-24.0, -16.0, -10.6], "spread": [9.3, 7.5, 6.3]}}}, "fastest_reaction_by_r²SCAN+rVV10_at_250_C": {"equation": "HfI₄ → HfI₃* + I*", "doubts": ["Some of these results are doubtful; see the notes after them."], "sort": "scission of its Hf–I bond", "lengths_at_its_top_Å": {"Hf–I, parting": 4.06}, "bader_charge_of_the_gas's_atoms_at_its_end_e": 1.03, "barrier_eV": {"r²SCAN+rVV10": 0.11, "rev-vdW-DF2": 0.1, "optB88-vdW": 0.07, "spread": "0.04 eV (36%)"}, "top_eV": {"r²SCAN+rVV10": -4.28, "rev-vdW-DF2": -3.63, "optB88-vdW": -3.54, "spread": "0.74 eV (17%)"}, "reaction_energy_eV": {"r²SCAN+rVV10": -4.69, "rev-vdW-DF2": -3.96, "optB88-vdW": -3.88, "spread": "0.81 eV (17%)"}, "vibrations": "calculated", "log10_prefactor_per_second_at_250_C": 12.1, "notes_on_the_results": {"doubts": ["By r²SCAN+rVV10 at 250 °C its product mostly falls back, so its rate rests on the assumed further step, and would be higher if that is quicker, as when its parts move apart on the metal or one of them desorbs.", "Its reaction energy is that of a lower form of the product, to which no way was calculated."]}}, "log10_rate_of_the_fastest_reaction_per_site_per_second": {"r²SCAN+rVV10": [3.2, 2.5, 2.1], "rev-vdW-DF2": [2.5, 2.0, 1.6], "optB88-vdW": [2.8, 2.3, 1.8], "spread": [0.7, 0.5, 0.5]}, "notes_on_the_results": {"doubts": ["The program warned of the electronic state or energy of the bound molecule (unconfirmed nonmagnetic state)."]}}, "SiO₂": {"cell": "1.45 nm², 101 atoms before the gas, 1×1 k-points and 540 eV", "whole_molecule": {"held_by": "2 bonds between its Hf and the face's O and 1 hydrogen bond between its I and the face's H", "shortest_distances_Å": {"its Hf to the face's O": 2.27, "its I to the face's H": 2.64}, "its_most_stretched_bond": "Hf–I, by 6%", "bader_charge_of_the_bound_molecule_e": -0.02, "binding_energy_eV": {"r²SCAN+rVV10": -1.35, "rev-vdW-DF2": -1.09, "optB88-vdW": -1.35, "HSE06-D3(BJ)": -1.64, "ωB97M-V": -1.52, "spread": "0.55 eV (41%)"}, "vibrations": "calculated", "desorption": {"log10_prefactor_per_second_at_250_C": 18.6, "log10_rate_constant_per_second": {"r²SCAN+rVV10": [3.4, 6.3, 8.3], "rev-vdW-DF2": [6.5, 8.8, 10.4], "optB88-vdW": [3.4, 6.3, 8.3], "HSE06-D3(BJ)": [0.0, 3.5, 5.9], "ωB97M-V": [1.4, 4.7, 6.9], "spread": [6.5, 5.3, 4.5]}}}, "fastest_reaction_by_r²SCAN+rVV10_at_250_C": {"equation": "O–H* + HfI₄ → O–HfI₃* + HI", "sort": "exchange of its I with the face's O–H", "lengths_at_its_top_Å": {"O–H, parting": 1.35, "H–I, forming": 1.8, "Hf–O, forming": 2.02}, "barrier_eV": {"r²SCAN+rVV10": 0.54, "rev-vdW-DF2": 0.51, "optB88-vdW": 0.49, "HSE06-D3(BJ)": 0.7, "ωB97M-V": 0.7, "spread": "0.21 eV (39%)"}, "top_eV": {"r²SCAN+rVV10": -0.81, "rev-vdW-DF2": -0.58, "optB88-vdW": -0.86, "HSE06-D3(BJ)": -0.94, "ωB97M-V": -0.83, "spread": "0.36 eV (44%)"}, "reaction_energy_with_the_by_product_in_the_gas_eV": {"r²SCAN+rVV10": -0.58, "rev-vdW-DF2": -0.41, "optB88-vdW": -0.64, "HSE06-D3(BJ)": -0.67, "ωB97M-V": -0.8, "spread": "0.39 eV (67%)"}, "the_same_with_the_product_settled_to_a_lower_form_which_the_rates_do_not_use_eV": {"r²SCAN+rVV10": -0.7, "rev-vdW-DF2": -0.58, "optB88-vdW": -0.75, "HSE06-D3(BJ)": -0.79, "ωB97M-V": -0.87, "spread": "0.29 eV (41%)"}, "desorption_barrier_of_the_by_product_eV": {"r²SCAN+rVV10": 0.32, "rev-vdW-DF2": 0.29, "optB88-vdW": 0.37, "HSE06-D3(BJ)": 0.41, "ωB97M-V": 0.3, "spread": "0.12 eV (38%)"}, "vibrations": "calculated", "log10_prefactor_per_second_at_250_C": 13.8}, "log10_rate_of_the_fastest_reaction_per_site_per_second": {"r²SCAN+rVV10": [4.0, 3.9, 3.9], "rev-vdW-DF2": [4.0, 3.9, 3.7], "optB88-vdW": [4.0, 3.9, 3.9], "HSE06-D3(BJ)": [4.0, 3.9, 3.9], "ωB97M-V": [4.0, 3.9, 3.9], "spread": [0.0, 0.0, 0.2]}}}, "comparison": {"about": "These are calculated steps on ideal slabs, and no forecast of whether or where a film grows, even where the methods agree. A rule that we built on such steps called 22 of 50 published cases of selective deposition rightly (44%), where always saying “no selectivity” gets 25. What follows comes from the same states as the rates above. The precursor's uptake is how often an empty site gains it for at least a second. Where the bound molecule stays that long, every collision is assumed to count, less any that a calculated saddle before that state turns back. Otherwise it's the collisions times the chance of its likeliest reaction that leaves its central atom there. It has a range where a product can fall back or carry that atom off, or where the whole molecule, if it ignored its neighbours, would fill most sites but leaves within a second, as the further step that uses that state up takes a second or no time. Where r²SCAN+rVV10 has a by-product leave within that second, its calculated exit is the further step, and gives no range.", "log10_of_the_precursor's_uptake_on_Pt(111)_over_that_on_SiO₂": {"r²SCAN+rVV10": [0.0, 0.0, 0.0], "rev-vdW-DF2": [0.0, 0.0, 0.2], "optB88-vdW": [0.0, 0.0, 0.0], "spread": [0.0, 0.0, 0.2]}, "at_250_C": "By r²SCAN+rVV10, on Pt(111) the precursor binds by 4.4 eV and stays, and is assumed to be taken up at every collision, which is an upper limit, as any barrier on its way in is left out. On SiO₂ the precursor is taken up by reacting (O–H* + HfI₄ → O–HfI₃* + HI), at about 10^4 s⁻¹. Its calculated uptake is within tenfold on the two by all 3 methods. It's over 1 s⁻¹ on both by all 3 methods."}, "run_times": {"about": "Measured hours of all the calculations that this pair draws on, most of which other records share. A card is a GPU.", "programs": ["dft", "dft", "PET-MAD-S 1.6.0", "simple-dftd3 1.7"], "r²SCAN+rVV10": {"core_hours": 231.31}, "rev-vdW-DF2": {"core_hours": 21.9}, "optB88-vdW": {"core_hours": 23.98}, "HSE06-D3(BJ)": {"core_hours": 0.84, "card_hours": 0.03}, "ωB97M-V": {"core_hours": 6.67, "card_hours": 0.06}, "searches, and other runs": {"core_hours": 46.23, "card_hours": 0.03}}}